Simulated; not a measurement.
{"formula": "Ta2VTe6", "space_group": "C2/m", "property": "magnetic ground state among collinear orders", "method": {"name": "r²SCAN+rVV10", "program": "dft", "known_error": "On metals of V to Ni other than oxides and halides in our tests, it told rightly whether a magnet has a net moment or is an antiferromagnet in 82 of 96, made strong magnets' net moments 14% too large on average, and gave moments to 13 of 22 that have no magnetic order. Its competing phases and elements may have used any of our builds. Put on one zero, their energies agreed within 0.13 meV per atom in nine of ten, but about one magnetic run in fifty ended in another state."}, "notes": ["The moments are spins alone, and a site's is that within a sphere whose radius is about 0.4 of its atom's shortest bond.", "The values with spin–orbit coupling rest on a further run, with no atom moved and the spins started along c. All the others leave it out.", "Plain r²SCAN's moments in the antiferromagnetic metals that we tested were about right where the measured ones are large, but 1 to 2 μB too high where those are about 2 μB or less. Plain r²SCAN also gives moments, small or large, to many metals that have no magnetic order."], "caution": "Some of these results are doubtful; see the notes after them.", "structure": {"cell": {"a": 17.636, "b": 3.711, "c": 8.206, "beta": 110.09}, "sites": [["Ta", "4i", 0.3494, 0, 0.6914], ["V", "2a", 0, 0, 0], ["Te", "4i", 0.1653, 0, 0.0711], ["Te", "4i", 0.173, 0, 0.5776], ["Te", "4i", 0.4928, 0, 0.25]], "relaxed_in": "r²SCAN+rVV10", "starting_structure": "a calculated one from the Alexandria database"}, "values": {"magnetic_order": "antiferromagnetic", "kind_of_order_is_decided_in_this_method": true, "net_moment_μB_per_formula_unit": 0.0, "site_moments_μB": {"V": [2.11, -2.11]}, "with_spin_orbit": {"sizes_of_spin_moments_μB": {"V": 2.11}}, "without_it_on_the_same_k_points": {"sizes_of_spin_moments_μB": {"V": 2.1}}, "list_of_orders": [{"order": "the ground state's order (spins opposed in all of the V–V pairs at 3.75 Å and all at 8.22 Å)", "energy_meV_per_magnetic_atom": -24}, {"order": "spins opposed in all of the V–V pairs at 3.75 Å and half at 8.22 Å", "energy_meV_per_magnetic_atom": -23}, {"order": "spins opposed in all of the V–V pairs at 3.75 Å and none at 8.22 Å", "energy_meV_per_magnetic_atom": -22}, {"order": "spins opposed in half of the V–V pairs at 3.75 Å and none at 8.22 Å", "energy_meV_per_magnetic_atom": -10.8}, {"order": "parallel spins", "energy_meV_per_magnetic_atom": 0}]}, "ground_state": {"method": "r²SCAN+rVV10", "program": "dft", "energy_above_hull_meV_per_atom": 32}, "notes_on_the_results": {"notes": ["By their coarse meshes of k-points, the list's energies can be several meV off.", "Spins are opposed in all of the V–V pairs at 3.71 Å. The spins form alternating (1 1 −1) layers, 3.4 Å apart.", "This is the lowest state found from ten collinear starts. The list's distances and energies, per V, are from rougher runs with fewer k-points, on the structure relaxed from parallel spins. With the two compared states relaxed and with the full k-points, this state lies 43 meV per V below parallel spins. The list leaves out further states, from −8.9 up.", "In its magnetic order, a distortion shifts atoms by up to 0.01 Å, which is averaged out in the structure that is given."]}}